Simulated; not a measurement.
{"formula": "Ni2Rh4Zn", "space_group": "C2/m", "property": "plasma frequency and Fermi velocity", "method": {"name": "r²SCAN", "program": "The DFT code and BoltzTraP2 26.3.1", "known_error": "In our tests on 28 metals, its plasma frequencies missed the measured ones by 13% in the median and were mostly too high, most of all in the magnets Fe and FeSn, at 1.7 and 2.6 times the measured."}, "notes": ["BoltzTraP2 interpolated the bands from 4888 irreducible k-points. The sums over the Fermi surface are at 300 K, without spin–orbit coupling. The plasma frequency is Drude's, unscreened. All electrons are taken to have one mean free path λ, which isn't calculated. Correlations that make electrons heavier are left out.", "These are the figures of the magnetic order that is given, and can change much with that order.", "The remaining notes are on the crystal's structure and ground state.", "r²SCAN can give a metal moments that are too large, or that the real one lacks, and can choose the wrong order."], "caution": "The crystal's structure or ground state is in some doubt; see the notes after the results.", "values": {"plasma_frequency_eV": 3.15, "rms_fermi_velocity_1e5_m_per_s": 2.29, "resistivity_times_mean_free_path_1e-16_ohm_m2": 13.1, "lowest_plasma_frequency_eV": 2.77, "highest_plasma_frequency_eV": 3.43, "resistivity_times_mean_free_path_along_best_axis_1e-16_ohm_m2": 11.5, "resistivity_times_mean_free_path_along_worst_axis_1e-16_ohm_m2": 15.3, "spin_polarisation_of_current_percent": -21}, "structure": {"cell": {"a": 8.377, "b": 3.684, "c": 5.896, "beta": 97.01}, "sites": [["Ni", "4i", 0.1426, 0, 0.4329], ["Rh", "4i", 0.2868, 0, 0.8479], ["Rh", "4i", 0.4262, 0, 0.2935], ["Zn", "2a", 0, 0, 0]], "relaxed_in": "r²SCAN", "starting_structure": "a calculated one from the Alexandria database"}, "ground_state": {"method": "r²SCAN", "program": "dft", "energy_above_hull_meV_per_atom": 56, "magnetic_order": "ferromagnetic", "kind_of_order_is_decided_in_this_method": false}, "notes_on_the_results": {"notes": ["The plasma frequency is 3.43 eV at 17° from c, 3.20 along b and 2.77 at 17° from the normal to the bc plane, with a root mean square of 3.15.", "The resistivity times λ is 11.5 × 10⁻¹⁶ Ω m² at 17° from c, 13.1 along b and 15.3 at 17° from the normal to the bc plane, with a harmonic mean of 13.1.", "The mean plasma frequency is 1.98 eV for the majority spin and 2.45 eV for the minority spin, which add in squares. In these sums the two spins have 0.48 and 0.46 states per eV and atom, with root-mean-square velocities of 2.01 and 2.54 × 10⁵ m/s. With one relaxation time, the current's spin polarisation is 21%, in favour of the minority spin.", "The remaining notes are on the crystal's structure and ground state.", "The magnetic order is undecided, since the lowest states are too close to rank with confidence."]}, "run_times": {"this_property": ["r²SCAN single point with band energies, 17 runs (7 atoms, 1,280 k-points, spin-polarised): from 28 s (bands at 564 k-points) to 38 s (bands at 611 k-points) on 16 vCPUs (AMD EPYC), summing to 9.2 min.", "BoltzTraP2, band interpolation and Boltzmann transport, 3 runs (7 atoms): from 6 s (15 bands, 224 irreducible k-points) to 20 s (16 bands, 1,691 irreducible k-points) on 4 vCPUs (AMD EPYC), summing to 34 s.", "BoltzTraP2, band interpolation and Boltzmann transport (7 atoms, 16 bands, 4,888 irreducible k-points): 66 s on 32 vCPUs (AMD EPYC).", "Together these used 3.1 vCPU-hours."]}}